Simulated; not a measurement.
{"material": "HfO2 with Mg on 3.12% of the cation sites and compensating vacancies on 1.56% of the O sites, as a (001) film at -2% biaxial strain", "series": ["Fluorite oxides with 1 Mg on cation sites and 1 anion vacancy, in a cell of 32 formula units, as a (001) film at -2% strain: the host changes", "HfO2 with 1 X on cation sites and 1 anion vacancy, in a cell of 32 formula units, as a (001) film at -2% strain: the element X changes", "HfO2 with 1 Mg on cation sites and 1 anion vacancy, in a cell of 32 formula units, as a (001) film: the strain changes", "HfO2 with n Mg on cation sites and n anion vacancies, in a cell of 32 formula units, as a (001) film at -2% strain: the number n changes"], "method": "Plane-wave PAW DFT in our DFT code, with static nuclei, in a neutral periodic cell of 32 formula units, Hf31MgO63. Structures were searched with the learned potential PET-MAD, which also proposed the steps, and relaxed on r²SCAN+rVV10's forces at the k-point (¼, ¼, ¼). Values in r²SCAN, PBEsol and LDA are each relaxed again in that functional, on its own lattice, and HSE06's are single points on the r²SCAN+rVV10 structures. Energies, gaps and charges are taken on four k-points that include Γ, after a search for lower electronic states, which also tries spin in the main method, and in the others if the gap is narrow. A gap is between the last filled and the first empty level there, a defect's included. The smooth cutoff is centred at 570 eV, or 510 eV in HSE06. The film is a bulk cell with no surfaces, whose plane is held at this strain from the same composition's stress-free polar phase (positive is tensile). It can stretch and shear out of that plane. The polar phase's long axis is a, its polar and spacer layers alternate along b, and its polar axis is c. Space groups are those of the pure oxides. The starting state was tested for a plateau by relaxing its atoms further, towards 0.001 eV/Å, and then its cell if they moved, and any fall of over 0.5 meV per formula unit was kept. The reversed states and any minimum on a route weren't tested so. The cations are in one fixed quasi-random arrangement. Coordinations are Hoppe's effective ones, with their weighted bond lengths. The dopants' and vacancies' sites aren't searched again in the reversed state, so it can differ in energy. Uniform reversal is a climbing elastic band on which the rows of anions along c are held in step, as is the ions' net shift along a and b. The atoms are otherwise free. A barrier is its top over the starting state. That top wasn't tested for a second unstable direction, so a lower way may lie beside it. The polarisation is half the charge that a reversal moves along c, by Berry phases. Those phases, and the images' and the reversed state's energies, are at (¼, ¼, ¼). The steepest slope is the field along c at which the band's own path would run downhill throughout. Nothing is relaxed in a field, so it only estimates the intrinsic coercive field. Real films switch by nuclei and moving walls, at lower fields. The free path holds no atoms, and its barrier depends on the cell's size. It was searched with PET-MAD, on which its way between the saddles rests. The other methods have only the saddle that is highest in the main one.", "known_errors": ["The checks against measurements give mean differences, for r²SCAN+rVV10 unless another method is named. Our marks were set beforehand. A value's is in brackets, and changes between compositions or stresses have to be within 50% of their size, with 80% going the right way.", "The polarisation by the tetragonal route, against spontaneous ones inferred from Y-doped HfO2 films: 12% off on 3 values (mark 20%). This met our marks.", "That polarisation, against √3 times the remanent one of (111) HfO2 films with Ce, Y or Zr: 2.1 times as large on 5 values (mark 20%); the changes are 46% off; 2 of 2 go the right way. This missed our marks. A remanent value counts only the part of a film that is polar and switches.", "The steepest slope of a uniform reversal's energy against its polarisation, on the route where it's least, against the coercive fields along c of (111) HfO2 films with Ce, Y or Zr: 7.7 times as large on 5 values (mark 50%). This missed our marks. Films switch by nuclei and moving walls.", "Barriers have no measured values. Other dopants weren't checked, nor the effects of vacancies or strain.", "VASP's r²SCAN+rVV10 differs by 4% on 22 barriers (of 74 meV per formula unit on average).", "In undoped crystals, on 24 barriers (of 106 meV per formula unit on average), the differences from the RPA are 5% for r²SCAN+rVV10, 7% for r²SCAN, 5% for PBEsol, 9% for LDA and 12% for HSE06.", "The free path is searched twice, the second time harder, and the lower sound one is kept. ", "Our DFT code warns that the Berry phases' mesh is coarse, but 2×2×4 k-points changed 15 polarisations by 0.3% at most.", "Another quasi-random arrangement of the dopants changed 48 uniform barriers by 11% on average, and 37 meV per formula unit at most."], "doubts": ["Some of these results are doubtful; see the notes after them."], "starting_state": {"r²SCAN+rVV10": {"a_b_c_A": [5.118, 4.915, 5.121], "angles_deg": [89.9, 90.1, 90.0], "volume_per_cation_site_A3": 32.21, "by_element": {"Mg": {"coordination": 5.7, "bond_A": 2.09, "bader_charge_e": 1.76}, "Hf": {"coordination": 6.7, "bond_A": 2.112, "bader_charge_e": 2.72}, "O": {"coordination": 3.4, "bond_A": 2.11, "bader_charge_e": -1.37}}, "mean_anion_shifts_from_fluorite_A": {"tetragonal_along_a": 0.328, "polar_along_c": 0.288, "antipolar_along_c": 0.29}, "mean_stress_in_the_plane_GPa": -10.2}, "gap_eV": {"r²SCAN+rVV10": 4.21, "HSE06": 5.39}}, "uniform_reversal": {"by the tetragonal structure": {"motion": "The threefold oxygens go back through their fluorite sites, and the same layers end polar.", "barrier_meV_per_formula_unit": {"r²SCAN+rVV10": 70.8, "r²SCAN": 71.5, "PBEsol": 64.6, "LDA": 60.7, "HSE06": 63.7}, "polarisation_uC_per_cm2": {"r²SCAN+rVV10": 56.0, "r²SCAN": 54.6, "PBEsol": 56.1, "LDA": 57.8}, "steepest_slope_as_a_field_there_and_back_MV_per_cm": {"r²SCAN+rVV10": [16.7, 14.9], "r²SCAN": [16.5, 14.6], "PBEsol": [15.3, 13.6], "LDA": [15.2, 13.7]}, "reversed_state's_energy_meV_per_formula_unit": {"r²SCAN+rVV10": 11.8, "r²SCAN": 11.5, "PBEsol": 10.8, "LDA": 11.2}, "r²SCAN+rVV10": {"tetragonal_minimum": "yes", "anions'_mean_travel_against_the_cations_A": 0.567, "effective_charge_of_an_anion_over_that_travel_e": -2.01, "images": {"charge_switched_uC_per_cm2": [0.0, 6.8, 13.9, 22.3, 33.4, 41.5, 54.1, 68.4, 78.7, 89.5, 97.9, 105.2, 112.0], "energy_meV_per_formula_unit": [0.0, 9.3, 31.6, 56.5, 68.4, 64.5, 58.6, 65.5, 70.7, 62.5, 42.2, 21.1, 11.8], "largest_force_left_eV_per_A": 0.03}}, "top": {"r²SCAN+rVV10": {"a_b_c_A": [5.118, 4.915, 5.109], "angles_deg": [90.1, 89.9, 90.0], "volume_per_cation_site_A3": 32.13, "by_element": {"Mg": {"coordination": 5.6, "bond_A": 2.087, "bader_charge_e": 1.77}, "Hf": {"coordination": 6.6, "bond_A": 2.115, "bader_charge_e": 2.73}, "O": {"coordination": 3.4, "bond_A": 2.115, "bader_charge_e": -1.37}}, "mean_anion_shifts_from_fluorite_A": {"tetragonal_along_a": 0.255, "polar_along_c": -0.102, "antipolar_along_c": -0.083}, "mean_stress_in_the_plane_GPa": -10.5}, "gap_eV": {"r²SCAN+rVV10": 4.76, "HSE06": 5.92}}}, "with the layers changing roles": {"motion": "The spacer layers turn polar as the polar ones turn into spacers. Halfway is the Pbcn structure, or the tetragonal one where the antipolar shift vanishes.", "barrier_meV_per_formula_unit": {"r²SCAN+rVV10": 83.7, "r²SCAN": 82.7, "PBEsol": 76.9, "LDA": 75.4, "HSE06": 76.3}, "polarisation_uC_per_cm2": {"r²SCAN+rVV10": 57.0, "r²SCAN": 55.4, "PBEsol": 57.0, "LDA": 58.5}, "steepest_slope_as_a_field_there_and_back_MV_per_cm": {"r²SCAN+rVV10": [17.1, 15.4], "r²SCAN": [17.1, 15.1], "PBEsol": [16.1, 14.0], "LDA": [15.5, 13.9]}, "reversed_state's_energy_meV_per_formula_unit": {"r²SCAN+rVV10": 24.6, "r²SCAN": 24.3, "PBEsol": 24.9, "LDA": 27.0}, "antipolar_shift_near_halfway_A": {"r²SCAN+rVV10": 0.0, "r²SCAN": 0.0, "PBEsol": 0.0, "LDA": 0.0}, "r²SCAN+rVV10": {"anions'_mean_travel_against_the_cations_A": 0.576, "effective_charge_of_an_anion_over_that_travel_e": -2.02, "images": {"charge_switched_uC_per_cm2": [0.0, 9.5, 20.6, 34.3, 42.5, 49.5, 55.8, 63.2, 73.4, 83.0, 93.4, 104.2, 113.9], "energy_meV_per_formula_unit": [0.0, 17.2, 53.4, 71.0, 67.3, 63.1, 62.0, 65.9, 77.2, 83.6, 72.4, 41.1, 24.6], "largest_force_left_eV_per_A": 0.03}}, "top": {"r²SCAN+rVV10": {"a_b_c_A": [5.118, 4.915, 5.117], "angles_deg": [90.4, 89.1, 90.0], "volume_per_cation_site_A3": 32.18, "by_element": {"Mg": {"coordination": 5.4, "bond_A": 2.081, "bader_charge_e": 1.77}, "Hf": {"coordination": 6.5, "bond_A": 2.11, "bader_charge_e": 2.73}, "O": {"coordination": 3.3, "bond_A": 2.11, "bader_charge_e": -1.37}}, "mean_anion_shifts_from_fluorite_A": {"tetragonal_along_a": 0.267, "polar_along_c": -0.121, "antipolar_along_c": 0.099}, "mean_stress_in_the_plane_GPa": -11.2}, "gap_eV": {"r²SCAN+rVV10": 4.56, "HSE06": 5.71}}}, "across the cation planes": {"motion": "The threefold oxygens go on through a plane of cations, by the Pbcm structure. That moves charge the opposite way to the other two routes.", "barrier_meV_per_formula_unit": {"r²SCAN+rVV10": 141.7, "r²SCAN": 151.5, "PBEsol": 139.2, "HSE06": 157.5}, "polarisation_uC_per_cm2": {"r²SCAN+rVV10": 65.7, "r²SCAN": 66.5, "PBEsol": 65.7, "LDA": 66.2}, "steepest_slope_as_a_field_there_and_back_MV_per_cm": {"r²SCAN+rVV10": [20.0, 20.0], "r²SCAN": [20.1, 20.7], "PBEsol": [20.2, 21.3]}, "reversed_state's_energy_meV_per_formula_unit": {"r²SCAN+rVV10": -0.1, "r²SCAN": -0.1, "PBEsol": -0.1, "LDA": -0.1}, "no_field": "In LDA the band takes another way, or is too irregular for one.", "r²SCAN+rVV10": {"anions'_mean_travel_against_the_cations_A": 0.684, "effective_charge_of_an_anion_over_that_travel_e": -1.96, "images": {"charge_switched_uC_per_cm2": [0.0, 7.7, 17.9, 30.4, 44.5, 58.8, 79.7, 98.0, 112.7, 123.6, 131.5], "energy_meV_per_formula_unit": [0.0, 10.4, 44.7, 93.6, 131.9, 141.6, 137.2, 102.3, 45.5, 10.3, -0.1], "largest_force_left_eV_per_A": 0.08}}, "top": {"r²SCAN+rVV10": {"a_b_c_A": [5.118, 4.915, 5.099], "angles_deg": [90.2, 90.2, 90.0], "volume_per_cation_site_A3": 32.07, "by_element": {"Mg": {"coordination": 4.9, "bond_A": 2.008, "bader_charge_e": 1.76}, "Hf": {"coordination": 6.4, "bond_A": 2.11, "bader_charge_e": 2.71}, "O": {"coordination": 3.2, "bond_A": 2.1, "bader_charge_e": -1.36}}, "mean_anion_shifts_from_fluorite_A": {"tetragonal_along_a": 0.369, "polar_along_c": 0.593, "antipolar_along_c": 0.598}, "mean_stress_in_the_plane_GPa": -5.5}, "gap_eV": {"r²SCAN+rVV10": 4.01, "HSE06": 5.14}}}}, "easiest_uniform_route": {"r²SCAN+rVV10": "by the tetragonal structure", "r²SCAN": "by the tetragonal structure", "PBEsol": "by the tetragonal structure", "HSE06": "by the tetragonal structure"}, "lowest_free_path_found": {"search": "PET-MAD relaxed 14 paths, towards 3 reversed states. The one that was kept, by its r²SCAN+rVV10 top, began as the route across the cation planes, taken by single rows of oxygen. It has 7 high summits in PET-MAD, of which r²SCAN+rVV10 refined 1.", "barrier_meV_per_formula_unit": {"r²SCAN+rVV10": 30.5, "r²SCAN": 30.0, "PBEsol": 28.3, "LDA": 31.4, "HSE06": 32.2}, "PET-MAD": {"deepest_well_on_the_way_under_both_polar_states_meV_per_formula_unit": 50}, "r²SCAN+rVV10": {"barrier_eV_per_cell": 0.98, "barrier_over_the_lowest_uniform_one": 0.43, "rows_of_oxygen_at_the_top": {"under a fifth of the way": 0, "on their way": 3, "over four fifths of the way": 5}}, "top": {"r²SCAN+rVV10": {"a_b_c_A": [5.118, 4.915, 5.141], "angles_deg": [92.5, 89.9, 90.0], "volume_per_cation_site_A3": 32.3, "by_element": {"Mg": {"coordination": 5.9, "bond_A": 2.095, "bader_charge_e": 1.77}, "Hf": {"coordination": 6.6, "bond_A": 2.108, "bader_charge_e": 2.72}, "O": {"coordination": 3.4, "bond_A": 2.104, "bader_charge_e": -1.36}}, "mean_anion_shifts_from_fluorite_A": {"tetragonal_along_a": 0.3, "polar_along_c": 0.865, "antipolar_along_c": 0.859}, "mean_stress_in_the_plane_GPa": -9.6}, "gap_eV": {"r²SCAN+rVV10": 4.42, "HSE06": 5.62}}}, "changes": {"from": "HfO2 with Mg on 3.12% of the cation sites and compensating vacancies on 1.56% of the O sites, as a (001) film at 0% biaxial strain", "the barrier to uniform reversal by the tetragonal structure, in meV per formula unit": {"r²SCAN+rVV10": 0.2, "r²SCAN": 1.4, "PBEsol": -3.0, "LDA": -6.3, "HSE06": -1.2, "methods_agree_on_the_sign": "too close to tell"}, "the barrier to uniform reversal with the layers changing roles, in meV per formula unit": "Not compared, as the two cases' bands pass by different structures halfway.", "the barrier to uniform reversal across the cation planes, in meV per formula unit": {"r²SCAN+rVV10": -20.4, "r²SCAN": -22.2, "PBEsol": -24.3, "HSE06": -31.2, "methods_agree_on_the_sign": "yes among these, but there is no value in LDA"}, "the barrier on the lowest free path found, in meV per formula unit": {"r²SCAN+rVV10": -3.0, "r²SCAN": -3.4, "PBEsol": -2.5, "LDA": -1.8, "HSE06": -3.2, "methods_agree_on_the_sign": "too close to tell", "note": "The other case's record lists a doubt on this."}, "the polarisation that reverses by the tetragonal structure, in μC/cm²": {"r²SCAN+rVV10": 5.8, "r²SCAN": 6.2, "PBEsol": 5.5, "LDA": 5.0, "methods_agree_on_the_sign": "yes"}, "the polarisation that reverses across the cation planes, in μC/cm²": {"r²SCAN+rVV10": -1.1, "r²SCAN": -1.5, "PBEsol": -0.8, "LDA": -0.1, "methods_agree_on_the_sign": "too close to tell"}}, "r²SCAN+rVV10_structure_at_the_top_by_the_tetragonal_structure": {"cell_A": [[10.237, 0.0, 0.0], [0.0, 9.83, 0.0], [0.026, -0.016, 10.218]], "fractional_positions": {"Mg": "0.9964 0.0163 0.0404", "Hf": "0.9918 0.0038 0.5281; 0.0052 0.2415 0.2755; 0.0105 0.2368 0.7833; 0.9922 0.5056 0.0275; 0.9959 0.4925 0.5169; 0.0073 0.7547 0.2705; 0.0185 0.7332 0.7593; 0.2521 0.0002 0.2700; 0.2590 0.0063 0.7824; 0.2402 0.2446 0.0274; 0.2398 0.2464 0.5283; 0.2493 0.5037 0.2751; 0.2630 0.5060 0.7816; 0.2372 0.7537 0.0255; 0.2480 0.7526 0.5226; 0.4957 0.0054 0.0270; 0.4900 0.0070 0.5242; 0.5004 0.2485 0.2742; 0.5074 0.2536 0.7755; 0.4908 0.5069 0.0323; 0.4902 0.5015 0.5222; 0.5050 0.7472 0.2799; 0.5152 0.7470 0.7772; 0.7556 0.0017 0.2682; 0.7440 0.0120 0.7636; 0.7479 0.2411 0.0226; 0.7435 0.2537 0.5183; 0.7540 0.5013 0.2756; 0.7611 0.5055 0.7745; 0.7413 0.7439 0.0336; 0.7507 0.7507 0.5247", "O": "0.1439 0.1279 0.1584; 0.1020 0.1172 0.4028; 0.1418 0.1103 0.6513; 0.1115 0.1124 0.9056; 0.0892 0.3694 0.1360; 0.1488 0.3682 0.3885; 0.0848 0.3534 0.6311; 0.1640 0.3577 0.8778; 0.1397 0.6214 0.1451; 0.1024 0.6197 0.3942; 0.1498 0.6144 0.6474; 0.1116 0.6097 0.8959; 0.0997 0.8731 0.1352; 0.1565 0.8636 0.3792; 0.0936 0.8561 0.6190; 0.1470 0.8588 0.8722; 0.3924 0.1342 0.1457; 0.3505 0.1313 0.3964; 0.3917 0.1386 0.6476; 0.3599 0.1402 0.8985; 0.3393 0.3897 0.1308; 0.3986 0.3851 0.3818; 0.3374 0.3912 0.6305; 0.4149 0.3972 0.8798; 0.3886 0.6369 0.1508; 0.3537 0.6302 0.3966; 0.4012 0.6377 0.6481; 0.3606 0.6424 0.8995; 0.3468 0.8891 0.1284; 0.4032 0.8835 0.3864; 0.3423 0.8917 0.6324; 0.4133 0.8929 0.8785; 0.6418 0.1145 0.1429; 0.6016 0.1195 0.3923; 0.6389 0.1283 0.6413; 0.6054 0.1169 0.8932; 0.5901 0.3596 0.1291; 0.6458 0.3703 0.3844; 0.5913 0.3742 0.6353; 0.6671 0.3581 0.8761; 0.6373 0.6156 0.1549; 0.6050 0.6237 0.4058; 0.6524 0.6295 0.6552; 0.6115 0.6155 0.9040; 0.5944 0.8628 0.1344; 0.6564 0.8666 0.3841; 0.5994 0.8773 0.6373; 0.6760 0.8637 0.8838; 0.8871 0.1410 0.1524; 0.8521 0.1253 0.4004; 0.8889 0.1330 0.6480; 0.8602 0.1110 0.8971; 0.8357 0.3949 0.1233; 0.8961 0.3776 0.3811; 0.8373 0.3897 0.6272; 0.9126 0.3882 0.8800; 0.8900 0.6348 0.1484; 0.8528 0.6277 0.3971; 0.9008 0.6250 0.6403; 0.8655 0.6558 0.8921; 0.8483 0.8879 0.1243; 0.9021 0.8795 0.3912; 0.8554 0.8752 0.6604"}}, "notes_on_the_results": {"doubts": ["In LDA the band across the cation planes settled on another way than in r²SCAN+rVV10, so its top (135.5 meV per formula unit) isn't counted as this route's barrier.", "In PET-MAD the free path passes through a structure 50 meV per formula unit below both polar states. The barrier that is given counts from the start, and the climb out of that structure is larger."]}, "run_times": ["tighter r²SCAN+rVV10 relaxations of the phases in our DFT code, 7 runs (95 atoms): 55 to 185 s each on 8 vCPUs (AMD EPYC, Intel Xeon).", "one route's r²SCAN+rVV10 relaxations and elastic bands in our DFT code, with starts and steps from PET-MAD, 3 runs (95 atoms): 624 to 2,431 s each on 8 vCPUs (AMD EPYC, Intel Xeon).", "a search for paths with PET-MAD, and its r²SCAN+rVV10 saddles in our DFT code, 2 runs (95 atoms): 1,165 to 1,532 s each on 16 vCPUs (AMD EPYC).", "r²SCAN+rVV10 single points in our DFT code, with a search for lower electronic states and Bader charges (95 atoms): 3,626 s on 8 vCPUs (Intel Xeon).", "the phases, bands and saddle relaxed again in r²SCAN, in our DFT code, with steps from PET-MAD (95 atoms): 2,271 s on 8 vCPUs (AMD EPYC).", "tighter r²SCAN relaxations of the phases in our DFT code (95 atoms): 451 s on 8 vCPUs (AMD EPYC).", "r²SCAN single points in our DFT code, with a search for lower electronic states (95 atoms): 2,208 s on 8 vCPUs (Intel Xeon).", "the phases, bands and saddle relaxed again in PBEsol, in our DFT code, with steps from PET-MAD (95 atoms): 5,751 s on 8 vCPUs (Intel Xeon).", "tighter PBEsol relaxations of the phases in our DFT code (95 atoms): 1,379 s on 8 vCPUs (Intel Xeon).", "PBEsol single points in our DFT code, with a search for lower electronic states (95 atoms): 384 s on 8 vCPUs (Intel Xeon).", "the phases, bands and saddle relaxed again in LDA, in our DFT code, with steps from PET-MAD (95 atoms): 12,361 s on 8 vCPUs (Intel Xeon).", "tighter LDA relaxations of the phases in our DFT code (95 atoms): 571 s on 8 vCPUs (Intel Xeon).", "LDA single points in our DFT code, with a search for lower electronic states (95 atoms): 189 s on 8 vCPUs (AMD EPYC).", "HSE06 single points in our DFT code, with a search for lower electronic states (95 atoms): 3,773 s on 16 vCPUs (AMD EPYC).", "r²SCAN+rVV10 single points in our DFT code, with a search for lower electronic states and Berry phases (95 atoms): 6,245 s on 8 vCPUs (Intel Xeon).", "r²SCAN single points in our DFT code, with a search for lower electronic states and Berry phases (95 atoms): 3,515 s on 8 vCPUs (AMD EPYC).", "PBEsol single points in our DFT code, with a search for lower electronic states and Berry phases (95 atoms): 2,475 s on 8 vCPUs (Intel Xeon).", "LDA single points in our DFT code, with a search for lower electronic states and Berry phases (95 atoms): 620 s on 8 vCPUs (AMD EPYC)."]}